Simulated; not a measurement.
{"formula": "CaPd3", "space_group": "Pm-3m", "property": "orbital make-up of the electronic states", "method": {"name": "r²SCAN, with Löwdin's projections of the states", "program": "our DFT code", "known_error": "In our tests on 61 crystals, our DFT code and VASP agreed within 0.05 eV on a centre and 1 point on a share nine times in ten, but another choice of orbitals often changes a share by 10 to 60% of itself, and typically moves a centre by 0.1 eV, or by 0.3 for an early metal's d and 0.7 for a metal's p."}, "notes": ["Our DFT code projects the states on free atoms' orbitals, made orthogonal by Löwdin's method, and our own script averages over energy, so counts and shares are approximate.", "A shell's centre is the mean energy of the middle 80% of its filled states, over all its element's atoms, and its marks are the means around their 10% and 90% points. Its count includes its share of the bonds, so a formally empty shell has one too.", "Energies are from the Fermi level, and states are counted down to −12 eV. A shell may have gaps between its marks, so its centre is a mean and needn't be a level. Weight in a distant band can pull a mark far out, and the centre too.", "Densities of states are of both spins, and are converged to about 5%, except beside narrow peaks and in dips. Those at the Fermi level are averaged over about 0.1 eV, so beside a steep edge they take in its tail.", "The rest of the states lies in shells that aren't named, such as most elements' outer s, or in no orbital, as between the atoms. Most metals' empty p shells aren't projected on, so their neighbours' counts and shares take in part of that weight.", "The empty d shell of Ca is projected on for the shares, and not for the counts.", "The d shell of Ca is wide enough to take in part of the neighbours' states, so its weight at the Fermi level can be too high."], "values": {"filled_shells": {"Pd 4d": {"electrons_per_atom": 9.5, "centre_eV": -2.25, "lower_mark_eV": -3.7, "upper_mark_eV": -0.8}}, "states_at_the_fermi_level_per_eV_per_atom": 0.72, "mean_states_per_eV_per_atom_in_ranges_from_the_fermi_level": {"−1.5 to 0 eV": 1.49, "−0.3 to 0 eV": 1.04, "0 to 0.3 eV": 0.43, "0 to 1.5 eV": 0.28}, "shares_at_the_fermi_level_percent": {"Pd 4d": 83, "Ca 3d": 4, "the rest": 13}, "states_at_the_fermi_level_per_eV_per_atom_of_its_element": {"Ca 3d": 0.12, "Pd 4d": 0.8}}, "structure": {"cell": {"a": 4.087}, "sites": [["Ca", "1a", 0, 0, 0], ["Pd", "3c", 0, 0.5, 0.5]], "relaxed_in": "r²SCAN", "starting_structure": "a calculated one from the Alexandria database"}, "ground_state": {"method": "r²SCAN", "program": "our DFT code", "energy_above_hull_meV_per_atom": 49, "magnetic_order": "none"}, "notes_on_the_results": {"notes": ["Within 1.5 eV of the Fermi level the density of states, per eV and atom and averaged over about 0.1 eV, is highest (2.94) at −1.35 eV. It stays above half of that from −2.48 to −0.88 eV, which reaches beyond those 1.5 eV. Within 1.5 eV of the Fermi level it is lowest (0.15) at the upper end of that range.", "The remaining notes are on the crystal's structure and ground state.", "The crystal lies 49 meV per atom above another structure of this formula, one built by analogy with a form of CaNi₃, in space group R-3m."]}, "run_times": {"this_property": ["Our DFT code, r²SCAN single point with density of states, 2 runs (4 atoms, 9×9×9 k-mesh, 16×16×16 k-mesh for the density of states): 20 s each on 4 vCPUs (Intel Xeon).", "Of these, the runs added for the analysis of the shells (methods run: r²SCAN) used 80 vCPU-seconds.", "Of these, the runs added for the analysis of the Fermi level (methods run: r²SCAN) used 80 vCPU-seconds.", "A calculation may also rest on runs that weren't added for it."]}}